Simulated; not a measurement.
{"step": "cyclo[CH2CH2CH2CHCHCH]* → chd* + H*", "abbreviations": {"chd": "1,3-cyclohexadiene, C6H8"}, "face": "Co(0001)", "about": "Part of a network of reactions for the thermal atomic layer deposition of Co on itself. The slab was cut from the crystal at rev-vdW-DF2's lattice (a = 2.478, c = 4.003 Å), and is 6.0 Å thick, with its lowest 50% of atoms held. It's a magnet in rev-vdW-DF2, with up to 1.7 μB on an atom, and the learned potentials that proposed its structures take no spin. In rev-vdW-DF2's tests of this slab with Cl, CO and an adatom, a finer k-mesh than the energies' moved an energy of adsorption by up to 0.02 eV (1.2%), a wider cell (where the site was the same) by 0.01 eV (0.7%), and more held layers by 0.02 eV (0.9%), where the percentages are of those energies' mean size. r²SCAN+rVV10 makes the clean slab a stronger magnet than rev-vdW-DF2 does (1.80 μB an atom against 1.67), and can stand apart on it: counted from CH₄ and H₂, it puts a C atom 0.67 eV higher, against at most 0.13 on the pure metals without spin.", "method": "Plane-wave PAW DFT in our DFT code. rev-vdW-DF2 made the structures and vibrations, from starts that learned potentials proposed, and r²SCAN+rVV10, optB88-vdW and RPBE are single points on those structures. optB88-vdW is close kin to rev-vdW-DF2, so their agreement shows little, and RPBE has no dispersion, so it binds large fragments too weakly. A star marks what is adsorbed. Each fragment is alone in its cell on a clean face, where a film that grows is crowded and rough. Energies are electronic, with no zero-point energy unless they say so. The slab is Co64, with its lowest 32 atoms held, in a cell of 0.85 nm² by 22.5 Å, with a dipole correction. Its k-mesh is 2×2 shifted for structures and 3×3 shifted for energies, which are extrapolated from a Gaussian smearing of 0.2 eV. Each energy had a search for lower electronic states. rev-vdW-DF2's also tested for a magnet, and the other methods have spin only where it found one. Wavenumbers are with the slab held still, so by the reduced mass the stretch of a bond to one of its atoms is too low, by up to about half where that atom is much the lighter. Reactants and products are each at their lowest found, and apart, from runs that aren't among those timed here. Atoms count as bonded within 1.22 times the sum of their covalent radii plus 0.1 Å, and hollows of different stacking aren't told apart.", "search": "The learned potential PET-MAD began 18 scans and 40 guesses with the bonds half made, and refined the lowest, which it also tried at 24 other places. Another learned potential climbed from 32 copies of the lowest tops. DFT tried 4 of the lowest paths, and a lower one may exist. Moves between sites and conformers are taken to be faster than the step. One calculator jumped between all these structures, which is the likely cause of any warning on its trajectory's energy.", "known_errors": ["Against 15 barriers of small molecules on Ru, Rh, Ir and NiAl, derived from measurements (three are those of functionals that match molecular beams, one of them RPBE), the mean absolute error was 0.41 eV (46% of the mean size) in rev-vdW-DF2, 0.50 (55%) in r²SCAN+rVV10, 0.35 (39%) in optB88-vdW and 0.16 (18%) in RPBE. On average rev-vdW-DF2 put the 7 from the gas 0.56 eV (77%) too low, the 5 splittings on the surface 0.29 eV (31%) too low and the 3 recombinations 0.28 eV (22%) too high. In rev-vdW-DF2, 29 differences between them of over 0.2 eV (0.87 on average) were 58% off, and 86% had the right sign. So rev-vdW-DF2 missed our pass mark (0.2 eV and 25%, with differences under 50% off and 85% right in sign). RPBE met it. Trends between faces are barely tested. No measured case had a halogen, a precursor or a large ligand, or was on Mo or a silicide.", "A random 162 steps were searched again on PET-MAD alone, about three times as hard and from another seed. In rev-vdW-DF2 its top was over 0.1 eV lower (about 14% of a typical barrier) in 24, and that much higher in 11. Only 10 of the lower ones were converged saddles that lead to the products, and those were at most 0.5 eV lower.", "As a test of the program alone, VASP made r²SCAN+rVV10 single points on the same structures for 1099 steps of smaller fragments without spin. Its barriers differed from our DFT code's by a mean 0.004 eV (0.6% of their mean size), and by at most 0.03."], "outcome": "The top is a saddle that was converged on DFT's forces, with a negative curvature along its mode. DFT relaxations from its two sides gave the structures before and after it. Those could stop at 0.05 eV/Å, so either may be a shelf and no true minimum.", "top_above_the_reactants_eV": {"rev-vdW-DF2": 0.42, "r²SCAN+rVV10": 0.2, "optB88-vdW": 0.58, "RPBE": 0.69, "range": "0.49 eV, 104% of their mean size (0.38 eV without RPBE)"}, "reaction_energy_eV": {"rev-vdW-DF2": -0.15, "r²SCAN+rVV10": -0.25, "optB88-vdW": -0.04, "RPBE": 0.12, "range": "0.37 eV, 264% of their mean size (0.21 eV without RPBE)", "signs": "differ, but only by RPBE's"}, "rates": {"about": "By transition-state theory, at kT/h over the highest in free energy of the top and the two sides, with no tunnelling, diffusion or count of equivalent paths. Where two fragments meet, a constant is per site, and is to be multiplied by both coverages. The adsorbate's atoms vibrate harmonically on a rigid slab, with imaginary modes and those under 50 cm⁻¹ raised to that, which understates the entropy of what is loosely bound.", "°C": [200, 300, 400], "forward": {"rev-vdW-DF2_zero_point_change_to_the_top_eV": -0.16, "rev-vdW-DF2_prefactor_over_the_top_at_300_°C_per_s": "5.9e+12", "log10_rate_constant_per_s": {"rev-vdW-DF2": [9.9, 10.4, 10.9], "r²SCAN+rVV10": [12.3, 12.4, 12.5], "optB88-vdW": [8.2, 9.0, 9.7], "RPBE": [7.0, 8.1, 8.8], "range": [5.3, 4.3, 3.7], "range_without_RPBE": [4.1, 3.4, 2.8]}}, "backward": {"rev-vdW-DF2_zero_point_change_to_the_top_eV": -0.02, "rev-vdW-DF2_prefactor_over_the_top_at_300_°C_per_s": "7.3e+12", "log10_rate_constant_per_s": {"rev-vdW-DF2": [6.9, 8.0, 8.8], "r²SCAN+rVV10": [8.2, 9.1, 9.7], "optB88-vdW": [6.4, 7.6, 8.4], "RPBE": [7.0, 8.1, 8.8], "range": [1.8, 1.5, 1.3], "range_without_RPBE": [1.8, 1.5, 1.3]}}}, "in_rev-vdW-DF2": {"apart": {"cyclo[CH2CH2CH2CHCHCH]*": "C to 3 Co; C to 1 Co (×2)", "chd*": "C to 1 Co (×3); C to 2 Co; H to 1 Co", "H*": "H to 3 Co"}, "along_the_path": {"before": {"eV_against_the_top_on_the_structures_mesh": -0.16, "parting_C5–H7_Å": 1.15, "bonded": "C to 1 Co; C to 2 Co (×2)"}, "top": {"eV_against_the_top_on_the_structures_mesh": 0.0, "parting_C5–H7_Å": 1.46, "bonded": "C to 1 Co (×3); C to 2 Co; H to 1 Co (×2)"}, "after": {"eV_against_the_top_on_the_structures_mesh": -0.34, "parting_C5–H7_Å": 2.25, "bonded": "C to 1 Co (×3); C to 3 Co; H to 3 Co"}}, "at_the_top": {"bonds_to_the_slab_Å": {"C1–Co(s)": [1.98], "C3–Co(s)": [2.18, 2.27], "C5–Co(s)": [2.12], "H7–Co(s)": [1.6], "H12–Co(s)": [1.81], "C14–Co(s)": [2.21]}, "own_bonds_Å": {"C1–C3": 1.46, "C3–C5": 1.48, "C5–C8": 1.52, "C8–C11": 1.53, "C11–H12": 1.15, "C1–C14": 1.44, "C11–C14": 1.53}, "bader_charge_e": -0.52, "bader_charges_e": {"C1": -0.13, "C3": -0.2, "C5": -0.09, "C8": 0.06, "C11": -0.01, "C14": -0.2}, "work_function_eV": {"clean": 5.21, "with_it": 3.82}, "d_band_centre_of_the_bonded_atoms_when_clean_eV": -1.39, "moment_of_the_cell_μB": {"clean": 106.89, "with_it": 105.23}, "largest_move_of_a_slab_atom_Å": 0.18, "wavenumbers_cm-1": "823i 72 99 120 212 237 288 329 442 489 497 571 629 703 747 812 832 848 892 918 959 991 1037 1072 1098 1112 1164 1178 1224 1255 1294 1315 1320 1347 1421 1506 1634 2324 2814 2908 2920 2951 2966 3004 3029", "structure_Å": "C1 0.00 0.00 2.01; H2 -0.82 0.60 2.40; C3 1.32 0.60 1.87; H4 1.37 1.69 2.09; C5 2.50 -0.18 2.28; H6 3.30 0.43 2.71; H7 3.38 -0.80 1.30; C8 2.15 -1.41 3.12; H9 3.05 -2.02 3.31; H10 1.77 -1.05 4.09; C11 1.07 -2.26 2.46; H12 1.62 -2.94 1.71; H13 0.68 -3.02 3.15; C14 -0.11 -1.44 1.93; H15 -1.09 -1.84 2.23; Co(s) -0.12 -0.26 0.06; Co(s) 1.17 1.93 0.03; Co(s) 2.43 -0.18 0.17; Co(s) 1.14 -2.43 0.04"}}, "run_times": ["a search for a fragment's poses with the learned potential PET-MAD (79 atoms): 584 s on 16 vCPUs (Intel Xeon).", "a search for a step's saddles with the learned potential PET-MAD (79 atoms): 1,124 s on 16 vCPUs (AMD EPYC).", "rev-vdW-DF2 search for a saddle and its ends in our DFT code, with the learned potential PET-MAD choosing the steps, 2 runs (79 atoms): 532 to 3,175 s each on 16 vCPUs (AMD EPYC, Intel Xeon).", "rev-vdW-DF2 relaxation of a slab in our DFT code (64 atoms): 82 s on 16 vCPUs (Intel Xeon).", "rev-vdW-DF2 single point on a slab in our DFT code, with a search for lower electronic states, 3 runs (64 to 79 atoms): 138 to 294 s each on 16 vCPUs (Intel Xeon).", "r²SCAN+rVV10 single point on a slab in our DFT code, with a search for lower electronic states, 2 runs (64 to 79 atoms): 241 to 273 s each on 16 vCPUs (AMD EPYC).", "optB88-vdW single point on a slab in our DFT code, with a search for lower electronic states, 2 runs (64 to 79 atoms): 277 to 279 s each on 16 vCPUs (AMD EPYC, Intel Xeon).", "RPBE single point on a slab in our DFT code, with a search for lower electronic states, 2 runs (64 to 79 atoms): 124 to 202 s each on 16 vCPUs (AMD EPYC).", "searches for saddles and their ends with a learned potential, and not DFT (79 atoms): 27 s on one shared H100.", "rev-vdW-DF2 force constants of an adsorbate by finite differences in our DFT code, 3 runs (79 atoms): 656 to 2,262 s each on 16 vCPUs (AMD EPYC, Intel Xeon)."]}